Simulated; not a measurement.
{"formula": "CuSbSe2", "space_group": "Pnma", "property": "self-trapping of a carrier as a small polaron", "of": {"carrier": "electron"}, "method": {"name": "r²SCAN+rVV10 supercell at one k-point, searched from several distortions in PBEsol, with the carrier's self-interaction avoided by taking its energy from an orbital of the distorted, neutral cell and its forces from a run with a twentieth of it", "program": "VASP 6.6.1, with our DFT code for the permittivities", "known_error": "In 34 cases in oxides and halides, of which only three were free holes, it agreed with measurement on whether a carrier traps itself."}, "notes": ["A starting distortion around a single atom was calculated for Sb and Cu, and for no other element.", "The values leave out spin–orbit coupling.", "The remaining notes are on the crystal's structure and ground state.", "r²SCAN+rVV10 puts Cu's and Ag's filled d levels too high, so such a compound's gap is typically 0.6 to 1.1 eV too narrow, and can close."], "values": {"trapping_energy_eV": 0.0}, "structure": {"cell": {"a": 6.347, "b": 3.969, "c": 14.923}, "sites": [["Cu", "4c", 0.2462, 0.25, 0.1716], ["Sb", "4c", 0.2749, 0.25, 0.9404], ["Se", "4c", 0.1213, 0.25, 0.3236], ["Se", "4c", 0.3756, 0.25, 0.5972]], "relaxed_in": "r²SCAN+rVV10", "starting_structure": "a calculated one from the Materials Project"}, "ground_state": {"method": "r²SCAN+rVV10", "program": "our DFT code", "energy_above_hull_meV_per_atom": 0, "magnetic_order": "none"}, "notes_on_the_results": {"notes": ["The supercell has 64 atoms, and its images lie 10.2 Å apart. In that cell, at one mean-value k-point, away from Γ, VASP relaxed four starting distortions with PBEsol, in which none bound the electron, and then the likeliest of them with r²SCAN+rVV10. In r²SCAN+rVV10, at that k-point, the undistorted cell's lowest empty orbital is 40% on Se, 34% on Sb and 26% on Cu, counting only what lies within spheres about the atoms, which would miss much of it if it is s-like.", "No self-trapped electron was found. From the likeliest starting structure it spread too far to count as localised in both functionals, even when the forces that it exerts on the atoms were artificially increased. So the trapping energy is given as 0. A large polaron, wider than the cell, isn't ruled out."]}, "run_times": {"this_property": ["Our DFT code, r²SCAN single point, 2 runs (16 atoms): 11 s (24 k-points) and 31 s (112 k-points) on 4 vCPUs (AMD EPYC).", "Our DFT code, r²SCAN single point with band energies, 3 runs (16 atoms, 72 k-points): from 9 s (bands at 32 k-points) to 17 s (bands at 95 k-points) on 16 vCPUs (AMD EPYC), summing to 36 s.", "Our DFT code, r²SCAN single point with band energies (16 atoms, 72 k-points, bands at 6 k-points): 22 s on 4 vCPUs (AMD EPYC).", "Our DFT code, r²SCAN DFPT Γ-point phonons, permittivity and Born charges with their ground state (16 atoms, 72 k-points, 200-point k-mesh for the density and further k-points of its own for the field's response): 6.0 min on 16 vCPUs (AMD EPYC)."]}}